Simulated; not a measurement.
{"material": "amorphous Hf₀.₈Al₀.₂O₁.₉ on Ge", "family": "amorphous insulators on silicon, germanium and other cubic channels", "design": {"channel": "Ge", "host": "Hf", "guest": "Al", "share": 0.2, "nitrogen": 0}, "what": "one cell of amorphous Hf₀.₈Al₀.₂O₁.₉", "formula": "Al8Hf32O76", "method": "Quenched from the melt with the learned potential PET-MAD, which also gave the vibrations, and relaxed with its cell in r²SCAN (our DFT code). The gap with vibrations is from one snapshot, so its difference from the gap at rest is noisy. A gap is at Γ. It passes over one filled level for every 20 anions, and up to as many empty ones that are spread over fewer than ten atoms. The optical permittivity is from r²SCAN in VASP.", "check_against_measurements": {"summary": "This method failed its check, against internal photoemission from one group on 12 channels and photoemission from seven groups on silicon. Between channels, a change in the insulator's conduction edge over the channel's valence edge was 0.68 eV off (root mean square), where 0.5 was allowed and predicting no change gives 0.70. A change of insulator was 0.69 eV off for electrons, against 0.64, and 0.87 for holes, against 0.92. Without silica, both were about twice as far off as predicting no change. Against internal photoemission, the conduction edges of insulators other than silica lay 0.5 eV too low on silicon, on average, and 0.5 eV too high on germanium. Barriers for holes were 0.7 eV too high on average, and Al₂O₃'s and HfO₂'s on silicon 0.9 to 2.3 eV too high. Nine of the alloy channels weren't compared, SiGe among them. The channel's gap, which the barrier for electrons subtracts, is unchecked, as are the density, the permittivity and the bonds.", "properties": {}}, "caveats": ["By our own rule, a cell is partly crystallised if its cations' strongest Bragg peak is over half a perfect crystal's. Glassy ones have 0.15 to 0.4 of it, and some lie between.", "The hybrid's gaps of these glasses can miss those of real films by about 2 eV either way. Silica's is 9.9 eV against a measured 8.9 (Afanas'ev and Stesmans, 2000)."], "quench_ps": 13.8, "partly_crystallised": false, "density_g_cm3": 7.54, "optical_permittivity_zz": 3.611, "gap_ev": {"r2scan": 4.826, "hse06": 5.817, "dielectric_dependent_pbe0": 6.848, "dielectric_dependent_pbe0_with_vibrations": 6.465}, "cations": {"Al": {"anions_around": 4.625, "median_bond_angstrom": 1.8}, "Hf": {"anions_around": 6.469, "median_bond_angstrom": 2.113}}, "largest_force_left_ev_angstrom": 0.035, "structure_from_learned_potential": {"lattice_angstrom": [[11.66, 0.0, 0.0], [0.0, 11.66, 0.0], [0.0, 0.0, 11.66]], "sites_fractional": [["Al", 0.4413, 0.9368, 0.2351], ["O", 0.5618, 0.1769, 0.6563], ["O", 0.7979, 0.3298, 0.3115], ["O", 0.8652, 0.4369, 0.0209], ["O", 0.0263, 0.8286, 0.8804], ["O", 0.3612, 0.2052, 0.3832], ["Hf", 0.5307, 0.521, 0.4621], ["Al", 0.6548, 0.3755, 0.2734], ["O", 0.9862, 0.5608, 0.2591], ["Hf", 0.2617, 0.8172, 0.3668], ["O", 0.2776, 0.7164, 0.0012], ["O", 0.7909, 0.087, 0.3184], ["Hf", 0.2187, 0.8764, 0.6409], ["Hf", 0.7134, 0.1234, 0.1739], ["O", 0.249, 0.4913, 0.1857], ["O", 0.2927, 0.385, 0.9592], ["O", 0.7516, 0.2988, 0.5947], ["Hf", 0.5254, 0.1819, 0.826], ["O", 0.6779, 0.0451, 0.785], ["O", 0.1457, 0.1448, 0.793], ["Hf", 0.5796, 0.5244, 0.7814], ["Al", 0.9329, 0.2999, 0.0325], ["O", 0.5514, 0.0368, 0.2401], ["O", 0.5539, 0.3516, 0.8523], ["Al", 0.2519, 0.1779, 0.6895], ["Hf", 0.6329, 0.8459, 0.7978], ["O", 0.177, 0.1666, 0.5371], ["O", 0.6672, 0.4064, 0.1194], ["O", 0.1268, 0.3828, 0.3655], ["O", 0.0257, 0.3368, 0.1541], ["O", 0.3037, 0.9744, 0.2994], ["O", 0.9468, 0.0752, 0.8667], ["O", 0.8056, 0.855, 0.2597], ["O", 0.9902, 0.4059, 0.6988], ["Hf", 0.0944, 0.9891, 0.857], ["Hf", 0.5119, 0.8472, 0.4866], ["O", 0.4721, 0.0224, 0.4649], ["O", 0.6857, 0.8991, 0.4715], ["O", 0.5977, 0.5182, 0.297], ["Hf", 0.9297, 0.5931, 0.0715], ["Hf", 0.5213, 0.1654, 0.3607], ["O", 0.0696, 0.9612, 0.6729], ["Hf", 0.7055, 0.3692, 0.9489], ["O", 0.535, 0.4301, 0.6206], ["O", 0.9614, 0.7592, 0.1387], ["O", 0.4159, 0.8811, 0.0991], ["Hf", 0.8261, 0.4488, 0.6362], ["Al", 0.3037, 0.6257, 0.1245], ["O", 0.1159, 0.7159, 0.3925], ["O", 0.143, 0.7254, 0.6866], ["Al", 0.8051, 0.9472, 0.3812], ["Hf", 0.9548, 0.7514, 0.3172], ["Hf", 0.0678, 0.5687, 0.6765], ["Hf", 0.6685, 0.0374, 0.6035], ["O", 0.4513, 0.8183, 0.3288], ["Hf", 0.8305, 0.2192, 0.4547], ["O", 0.1969, 0.0013, 0.9902], ["O", 0.7397, 0.9887, 0.0723], ["Hf", 0.8869, 0.7494, 0.813], ["Hf", 0.749, 0.7059, 0.5618], ["Hf", 0.783, 0.078, 0.9237], ["O", 0.6268, 0.5374, 0.9523], ["Hf", 0.998, 0.2438, 0.7923], ["O", 0.9792, 0.1987, 0.6251], ["O", 0.9933, 0.183, 0.4099], ["O", 0.3068, 0.0353, 0.6401], ["O", 0.5572, 0.9061, 0.6539], ["O", 0.9251, 0.3859, 0.4817], ["O", 0.5698, 0.344, 0.4222], ["O", 0.2697, 0.6914, 0.2537], ["O", 0.4385, 0.0578, 0.9009], ["O", 0.833, 0.6867, 0.9629], ["O", 0.7762, 0.8785, 0.9014], ["O", 0.4914, 0.8165, 0.8967], ["O", 0.0011, 0.6211, 0.839], ["O", 0.2032, 0.3314, 0.6725], ["Hf", 0.3154, 0.4104, 0.7957], ["O", 0.4154, 0.5444, 0.789], ["O", 0.1334, 0.512, 0.5296], ["Hf", 0.9657, 0.4, 0.3032], ["Hf", 0.7884, 0.8138, 0.0909], ["O", 0.1918, 0.538, 0.796], ["O", 0.8899, 0.6262, 0.6556], ["O", 0.845, 0.1871, 0.0837], ["O", 0.7833, 0.6284, 0.165], ["O", 0.5974, 0.2421, 0.2273], ["O", 0.6269, 0.7579, 0.0851], ["O", 0.7892, 0.8326, 0.6833], ["O", 0.058, 0.3118, 0.9434], ["O", 0.9525, 0.9137, 0.413], ["O", 0.4539, 0.6269, 0.1033], ["O", 0.8448, 0.6974, 0.4282], ["O", 0.1029, 0.5679, 0.0238], ["O", 0.5723, 0.6884, 0.508], ["Hf", 0.3444, 0.933, 0.9472], ["Hf", 0.0189, 0.0437, 0.5221], ["O", 0.3386, 0.8099, 0.5244], ["O", 0.3631, 0.538, 0.4266], ["O", 0.835, 0.055, 0.5418], ["O", 0.7457, 0.4489, 0.7844], ["Hf", 0.0879, 0.3251, 0.5353], ["O", 0.7139, 0.5341, 0.5405], ["Hf", 0.6259, 0.5755, 0.1253], ["Hf", 0.2068, 0.546, 0.3632], ["Hf", 0.1608, 0.4125, 0.0556], ["Al", 0.4856, 0.7598, 0.0371], ["O", 0.654, 0.1574, 0.4728], ["O", 0.6489, 0.1898, 0.9675], ["O", 0.6463, 0.6829, 0.7455], ["O", 0.8428, 0.2596, 0.8789], ["Al", 0.601, 0.2984, 0.5708], ["O", 0.3706, 0.2408, 0.7661], ["O", 0.245, 0.8683, 0.8156], ["Hf", 0.1579, 0.6948, 0.8773], ["Hf", 0.3008, 0.0683, 0.4599], ["O", 0.1686, 0.9428, 0.4722]]}, "structure_after_r2scan": {"lattice_angstrom": [[11.753, -0.069, -0.06], [-0.069, 11.602, 0.01], [-0.06, 0.01, 11.539]], "sites_fractional": [["Al", 0.44, 0.937, 0.2365], ["O", 0.5614, 0.1755, 0.6535], ["O", 0.7965, 0.3278, 0.3095], ["O", 0.8695, 0.4377, 0.0198], ["O", 0.0288, 0.8275, 0.885], ["O", 0.365, 0.2069, 0.3824], ["Hf", 0.5307, 0.5191, 0.4592], ["Al", 0.6546, 0.375, 0.2713], ["O", 0.9841, 0.5636, 0.2559], ["Hf", 0.2574, 0.8197, 0.3657], ["O", 0.2871, 0.7161, 0.0012], ["O", 0.791, 0.0842, 0.3169], ["Hf", 0.2139, 0.8766, 0.6421], ["Hf", 0.7133, 0.1258, 0.1714], ["O", 0.2541, 0.4876, 0.1947], ["O", 0.2944, 0.388, 0.9678], ["O", 0.7522, 0.2969, 0.5943], ["Hf", 0.526, 0.1833, 0.8238], ["O", 0.6782, 0.0444, 0.7844], ["O", 0.1511, 0.1395, 0.7968], ["Hf", 0.5772, 0.5233, 0.7792], ["Al", 0.9354, 0.2998, 0.0293], ["O", 0.5518, 0.0352, 0.2404], ["O", 0.5559, 0.3512, 0.8516], ["Al", 0.2512, 0.1776, 0.6903], ["Hf", 0.6336, 0.845, 0.7995], ["O", 0.185, 0.1757, 0.5378], ["O", 0.6727, 0.4076, 0.1178], ["O", 0.1215, 0.3867, 0.3666], ["O", 0.0251, 0.3353, 0.1559], ["O", 0.3039, 0.977, 0.2981], ["O", 0.9532, 0.0769, 0.8748], ["O", 0.8059, 0.8516, 0.2559], ["O", 0.9847, 0.4073, 0.7013], ["Hf", 0.0965, 0.9887, 0.8647], ["Hf", 0.506, 0.8442, 0.4895], ["O", 0.4709, 0.021, 0.4659], ["O", 0.6831, 0.8948, 0.4692], ["O", 0.5996, 0.5181, 0.2948], ["Hf", 0.9333, 0.5985, 0.0509], ["Hf", 0.5222, 0.1649, 0.3586], ["O", 0.0675, 0.9598, 0.6748], ["Hf", 0.7091, 0.3696, 0.9473], ["O", 0.5384, 0.4288, 0.6174], ["O", 0.9608, 0.7618, 0.1286], ["O", 0.4185, 0.8807, 0.0994], ["Hf", 0.8242, 0.4492, 0.6356], ["Al", 0.3064, 0.6227, 0.1275], ["O", 0.1127, 0.7173, 0.3917], ["O", 0.1334, 0.7272, 0.693], ["Al", 0.8029, 0.9428, 0.3786], ["Hf", 0.9509, 0.7451, 0.3104], ["Hf", 0.0653, 0.5669, 0.682], ["Hf", 0.6693, 0.0352, 0.6021], ["O", 0.446, 0.8177, 0.33], ["Hf", 0.8308, 0.2168, 0.4535], ["O", 0.2009, 0.9973, 0.998], ["O", 0.7369, 0.9902, 0.0704], ["Hf", 0.8897, 0.7535, 0.8095], ["Hf", 0.7459, 0.7074, 0.5589], ["Hf", 0.7877, 0.0793, 0.9226], ["O", 0.6258, 0.5373, 0.9501], ["Hf", 0.0082, 0.245, 0.7925], ["O", 0.9819, 0.1966, 0.6259], ["O", 0.9937, 0.181, 0.4117], ["O", 0.3049, 0.0345, 0.6415], ["O", 0.557, 0.9038, 0.6549], ["O", 0.924, 0.3844, 0.4811], ["O", 0.5727, 0.3426, 0.4191], ["O", 0.266, 0.6913, 0.2538], ["O", 0.4361, 0.0641, 0.9032], ["O", 0.8225, 0.6873, 0.9514], ["O", 0.7838, 0.8834, 0.8988], ["O", 0.4908, 0.8187, 0.8946], ["O", 0.9973, 0.6185, 0.8563], ["O", 0.1849, 0.3282, 0.6911], ["Hf", 0.3097, 0.4101, 0.8022], ["O", 0.4138, 0.5404, 0.7854], ["O", 0.1346, 0.5114, 0.5371], ["Hf", 0.9622, 0.4033, 0.3008], ["Hf", 0.7869, 0.8139, 0.085], ["O", 0.19, 0.541, 0.8014], ["O", 0.8911, 0.6284, 0.6591], ["O", 0.8466, 0.1877, 0.0828], ["O", 0.7879, 0.6311, 0.1554], ["O", 0.596, 0.2419, 0.2227], ["O", 0.6254, 0.7581, 0.078], ["O", 0.7877, 0.8342, 0.6812], ["O", 0.0634, 0.3142, 0.9457], ["O", 0.9493, 0.9122, 0.4126], ["O", 0.4553, 0.6246, 0.1078], ["O", 0.8431, 0.6968, 0.4267], ["O", 0.1126, 0.5704, 0.032], ["O", 0.5705, 0.6866, 0.5059], ["Hf", 0.3467, 0.9346, 0.9483], ["Hf", 0.0159, 0.0392, 0.5209], ["O", 0.3332, 0.8089, 0.5261], ["O", 0.363, 0.5368, 0.4293], ["O", 0.8344, 0.0529, 0.5427], ["O", 0.7436, 0.4498, 0.7829], ["Hf", 0.085, 0.3252, 0.5365], ["O", 0.7148, 0.5344, 0.5372], ["Hf", 0.6288, 0.5771, 0.1229], ["Hf", 0.2067, 0.5471, 0.3664], ["Hf", 0.163, 0.4111, 0.065], ["Al", 0.4818, 0.7572, 0.0355], ["O", 0.6556, 0.155, 0.4703], ["O", 0.6535, 0.1911, 0.9637], ["O", 0.6431, 0.6833, 0.742], ["O", 0.8501, 0.2616, 0.8779], ["Al", 0.6029, 0.2971, 0.569], ["O", 0.3711, 0.2464, 0.7599], ["O", 0.2453, 0.869, 0.8172], ["Hf", 0.1587, 0.6958, 0.8841], ["Hf", 0.3018, 0.0712, 0.46], ["O", 0.1666, 0.9463, 0.4706]]}, "run_times": ["r²SCAN and HSE06 on the channel's crystal in our DFT code (8 atoms): 44 s on 16 vCPUs (Intel Xeon).", "melt, quench and vibrations of the glass with PET-MAD, 6 runs (116 atoms): 1,861 to 2,797 s each on 4 vCPUs (AMD EPYC).", "r²SCAN relaxation of the glass in our DFT code, 6 runs (116 atoms): 190 to 754 s each on 16 vCPUs (AMD EPYC, Intel Xeon).", "levels of the glass in our DFT code, once with HSE06 and twice with dielectric-dependent PBE0, 6 runs (116 atoms): 586 to 992 s each on 16 vCPUs (AMD EPYC, Intel Xeon).", "melt and quench of the insulator on the channel with PET-MAD, 10 runs (220 atoms): 719 to 1,246 s each on 16 vCPUs (AMD EPYC, Intel Xeon).", "r²SCAN relaxation of the stack in our DFT code, 10 runs (220 atoms): 280 to 566 s each on 16 vCPUs (AMD EPYC, Intel Xeon)."]}